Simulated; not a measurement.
{"conductor": "CuAl2 (θ phase)", "boundary": "Σ5 (310)[001] symmetric tilt boundary", "disorientation_deg": 36.9, "guest": "O as an interstitial", "series": ["The resistance that guests add to the Σ5 (310)[001] symmetric tilt boundary of CuAl2 (θ phase)", "The resistance that O adds to conductors' grain boundaries"], "method": "Landauer transmission at zero bias between two semi-infinite perfect crystals, from plane-wave PAW DFT in our DFT code, in r²SCAN, PBEsol and LAK (the meta-GGA of Lebeda, Aschebrock and Kümmel), all on one structure. The junction's potential comes from a slab of 163 atoms, with about 15 Å or more of each crystal, k-points that span 38 Å or more, a Gaussian smearing of 0.1 eV and no search for lower electronic states. Each crystal's potential comes from a bulk run of its own. The plane waves fade out smoothly around 540 eV in r²SCAN, 510 eV in PBEsol and 570 eV in LAK. The conductance per area, G, is averaged over the electrons' energies at 300 K, with the atoms at rest, and is summed over 898 inequivalent k-points in r²SCAN, which the program refined. With G₁ and G₂ the perfect crystals' ballistic conductances, the specific resistance is 1/G − (1/G₁ + 1/G₂)/2, a formula that takes the arriving electrons' directions to be randomised. 1 fΩ m² is 10⁻¹⁵ Ω m². Those sizes and methods are of the cell with 2.2 guests per nm². The clean boundary has the same cutoffs, in its own repeat.", "structure_found_by": "The clean boundary is flat, ordered and at 0 K. 829 trials on interatomic potentials, ranked by the learned potential PET-MAD, proposed its forms, at the crystal's own composition. r²SCAN relaxed the best in a periodic bicrystal, whose boundaries are about 13 Å apart, and this is the lowest that ended soundly, or the simplest that ties with it. It was then set between two perfect crystals at r²SCAN's lattice, which were held at the offset of that bicrystal's grains, and r²SCAN relaxed the 21 Å between them again, in a slab with about 7 Å or more of each. At 1.1 guests per nm², a learned potential proposed the guest's sites, r²SCAN relaxed 6 of them, and the lowest sound one was taken. Each denser cell starts from that site in a smaller repeat, with no new search, so it needn't be the lowest form at its coverage, and whether it would form wasn't calculated. Every cell was relaxed as a bicrystal with guests at one of its two boundaries, whose grains could part and slide, and then between perfect crystals as the clean one was. The guests are an ordered array, and not a random one. The dilute guest had no moment over 0.1 μB, so no cell has spin.", "tests": "On 15 ordered grain boundaries in 11 conductors, 25 Å of each crystal in the slab changed the resistance by at most 0.5%. Relaxing a region about 10 Å thicker around each of those boundaries changed its resistance by at most 2%. As a second code, SIESTA with TBtrans repeated 200 of our smaller ordered boundaries in PBEsol, on the same structures and by the same formula. Of those, 95 had a guest, and 183 were drawn at random. It gave no result on 2 more. Our DFT code's whole resistance differed from SIESTA's by a median 1.3%, and by at most 20%. In seven null tests, in which the guest was the host's own atom in a shaken supercell, the resistance came within 1.5% of the clean boundary's, and our margin for a real change is twice that. Without the refined run, what the guests add in the main method moved by a median 0.2% of the clean boundary's resistance, and by at most 3%, in 51 cells of 19 cases. A null test at copper's coherent twin was then 3.6% off, so without that run the margin is 7% at a boundary that reflects under a tenth.", "lab_check": "We found no usable measurement of what a known amount of an impurity adds to a boundary's resistance. On elemental metals' clean boundaries this method missed its lab check, as in earlier studies, since real polycrystals resisted up to several times as much.", "doubts": ["Some of these results are doubtful; see the notes after them."], "the_dilute_site": {"about": "In r²SCAN, PBEsol and RPBE, on r²SCAN's structures, scaled to each method's lattice, at a fixed length and at 0 K. A negative energy favours the boundary over the guest's lowest such site in the bulk. In 20 tests, twice the area moved such an energy by about 0.04 eV on average (3 to 6% of the mean size), and by 0.2 eV at most. The lab check above isn't of these energies.", "sort": "an added atom", "distance_from_the_boundary's_plane_A": 2.82, "segregation_energy_eV": {"r²SCAN": -0.18, "PBEsol": -0.17, "RPBE": -0.17}}, "by_coverage": [{"guests_per_nm2": 1.1, "guests'_spacing_along_their_rows_and_between_those_A": [9.6, 9.5], "doubts": ["Some of these results are doubtful; see the notes after them."], "results": {"r²SCAN": {"specific_resistance_fOhm_m2": 0.663, "conductance_per_fOhm_m2": 0.5736, "perfect_crystal's_ballistic_conductance_per_fOhm_m2": 0.926, "percent_of_channels_reflected": 38.0, "program's_estimate_of_the_k_sum's_error_in_the_conductance_percent": 0.8}, "PBEsol": {"specific_resistance_fOhm_m2": 0.614, "conductance_per_fOhm_m2": 0.6026, "perfect_crystal's_ballistic_conductance_per_fOhm_m2": 0.957, "percent_of_channels_reflected": 37.0, "program's_estimate_of_the_k_sum's_error_in_the_conductance_percent": 0.8}, "LAK": {"specific_resistance_fOhm_m2": 0.686, "conductance_per_fOhm_m2": 0.5599, "perfect_crystal's_ballistic_conductance_per_fOhm_m2": 0.909, "percent_of_channels_reflected": 38.4, "program's_estimate_of_the_k_sum's_error_in_the_conductance_percent": 0.8}}, "clean_boundary's_specific_resistance_fOhm_m2": {"r²SCAN": 0.502, "PBEsol": 0.447, "LAK": 0.524}, "added_resistance_fOhm_m2": {"r²SCAN": 0.161, "PBEsol": 0.167, "LAK": 0.162}, "added_as_percent_of_the_clean": {"r²SCAN": 32, "PBEsol": 37, "LAK": 31}, "agreement": "All 3 methods with a value have it raise the resistance, by 31% to 37%.", "in_r²SCAN": {"guest's_neighbours_within_1.25_times_its_shortest_bonds_A": {"Al": [1.91, 1.91, 1.91, 1.93]}, "widening_over_the_clean_boundary_A": 0.05, "grains'_slide_from_the_start_A": 0.02, "largest_change_in_a_distance_under_3.5_A_from_the_start_A": 0.03, "guest's_Bader_charge_e": "left out, as the program doubted its basins"}, "notes_on_the_results": {"doubts": ["In r²SCAN and PBEsol and LAK this cell or the clean one lacks the second, refined self-consistent run, so their difference is less sure."]}}, {"guests_per_nm2": 2.2, "guests'_spacing_along_their_rows_and_between_those_A": [4.8, 9.5], "doubts": ["Some of these results are doubtful; see the notes after them."], "results": {"r²SCAN": {"specific_resistance_fOhm_m2": 0.775, "conductance_per_fOhm_m2": 0.5383, "perfect_crystal's_ballistic_conductance_per_fOhm_m2": 0.924, "percent_of_channels_reflected": 41.7, "program's_estimate_of_the_k_sum's_error_in_the_conductance_percent": 0.9}, "PBEsol": {"specific_resistance_fOhm_m2": 0.735, "conductance_per_fOhm_m2": 0.5617, "perfect_crystal's_ballistic_conductance_per_fOhm_m2": 0.956, "percent_of_channels_reflected": 41.3, "program's_estimate_of_the_k_sum's_error_in_the_conductance_percent": 0.9}, "LAK": {"specific_resistance_fOhm_m2": 0.799, "conductance_per_fOhm_m2": 0.5259, "perfect_crystal's_ballistic_conductance_per_fOhm_m2": 0.907, "percent_of_channels_reflected": 42.0, "program's_estimate_of_the_k_sum's_error_in_the_conductance_percent": 0.9}}, "clean_boundary's_specific_resistance_fOhm_m2": {"r²SCAN": 0.502, "PBEsol": 0.447, "LAK": 0.524}, "added_resistance_fOhm_m2": {"r²SCAN": 0.273, "PBEsol": 0.287, "LAK": 0.276}, "added_as_percent_of_the_clean": {"r²SCAN": 54, "PBEsol": 64, "LAK": 53}, "agreement": "All 3 methods with a value have it raise the resistance, by 53% to 64%.", "in_r²SCAN": {"guest's_neighbours_within_1.25_times_its_shortest_bonds_A": {"Al": [1.89, 1.9, 1.91, 1.92]}, "widening_over_the_clean_boundary_A": 0.09, "grains'_slide_from_the_start_A": 0.04, "largest_change_in_a_distance_under_3.5_A_from_the_start_A": 0.23, "guest's_Bader_charge_e": "left out, as the program doubted its basins"}, "notes_on_the_results": {"doubts": ["In r²SCAN and PBEsol and LAK this cell or the clean one lacks the second, refined self-consistent run, so their difference is less sure."]}}], "the_boundary": {"about": "In r²SCAN, for the clean boundary in the periodic bicrystal. A bond joins unlike atoms within 3.2 Å. An atom is disturbed if its neighbours lie, as a root mean square, over a tenth of the shortest bond from their places in either grain.", "lattice_constants_A": [6.001, 6.001, 4.8], "energy_J_m2": 0.273, "excess_volume_A3_per_A2": 0.07, "repeat's_area_A2": 45.5, "the_boundary's_plane_is": "a mirror", "disturbed_atoms_per_nm2": 22.0, "net_bonds_missing_per_nm2": 0.0, "shortest_distances_A": {"bicrystal": {"Al–Al": 2.64, "Al–Cu": 2.38, "Cu–Cu": 2.35}, "bulk": {"Al–Al": 2.7, "Al–Cu": 2.56, "Cu–Cu": 2.4}}}, "structure_at_2.2_guests_per_nm2": {"guest's_place_among_the_atoms_between_counted_from_0": 24, "repeat_in_the_plane_A": [[4.7997, 0.0, 0.0], [2.3999, 9.4891, 0.0]], "lower_crystal": {"fills_the_heights_below_A": 2.862, "vectors_A": [[4.7997, 0.0, 0.0], [-2.3999, 9.4891, 0.0], [-2.3999, 3.7956, 1.8978]], "atoms_A": [["Cu", 5.996, 8.554, 3.811], ["Cu", 8.396, 8.554, 3.811], ["Al", 4.796, 5.103, 5.969], ["Al", 7.196, 10.107, 5.449], ["Al", 4.796, 8.294, 6.053], ["Al", 7.196, 6.916, 5.364]]}, "atoms_between_A": [["Al", 4.793, 3.121, 3.468], ["Al", 4.797, 6.313, 3.545], ["Cu", 5.994, 8.554, 3.802], ["Cu", 3.594, 8.55, 3.81], ["Al", 2.394, 1.306, 4.067], ["Al", 2.395, 4.504, 4.156], ["Al", 2.398, 6.919, 5.363], ["Al", 4.784, 0.642, 5.406], ["Cu", 1.195, 2.856, 5.709], ["Cu", 3.589, 2.869, 5.71], ["Al", 4.785, 5.107, 5.961], ["Al", 4.789, 8.302, 6.048], ["Al", 2.389, 1.223, 7.276], ["Al", 2.389, 4.432, 7.312], ["Cu", 5.984, 6.648, 7.569], ["Cu", 3.585, 6.695, 7.658], ["Al", 2.384, 8.955, 7.787], ["Al", 4.802, 2.532, 7.936], ["Al", 4.779, 4.919, 9.097], ["Al", 4.844, 8.258, 9.157], ["Cu", 3.57, 1.008, 9.543], ["Cu", 1.18, 0.879, 9.582], ["Al", 2.373, 3.212, 9.729], ["Al", 2.321, 6.262, 9.783], ["O", 5.977, 7.58, 10.556], ["Al", 4.769, 2.542, 11.109], ["Al", 2.317, 8.945, 11.217], ["Cu", 3.571, 4.849, 11.355], ["Cu", 1.221, 4.663, 11.433], ["Al", 4.827, 6.901, 11.9], ["Al", 2.341, 0.848, 11.923], ["Cu", 3.548, 8.454, 13.345], ["Al", 4.734, 4.29, 13.4], ["Al", 4.756, 1.243, 13.437], ["Al", 2.351, 6.106, 13.458], ["Cu", 5.949, 8.511, 13.486], ["Al", 2.327, 3.155, 13.512], ["Al", 2.349, 0.718, 14.959], ["Al", 4.723, 6.97, 15.058], ["Cu", 3.514, 4.768, 15.402], ["Cu", 5.964, 4.785, 15.413], ["Al", 2.367, 8.801, 15.673], ["Al", 4.759, 2.58, 15.71], ["Al", 2.353, 6.404, 16.935], ["Al", 2.344, 3.22, 17.046], ["Cu", 1.16, 0.953, 17.219], ["Cu", 3.553, 0.966, 17.233], ["Al", 4.751, 8.211, 17.504], ["Al", 4.748, 5.016, 17.631], ["Al", 4.758, 2.59, 18.811], ["Al", 2.358, 8.918, 18.893], ["Cu", 3.553, 6.673, 19.155], ["Cu", 5.952, 6.677, 19.156], ["Al", 2.35, 4.436, 19.443], ["Al", 2.358, 1.232, 19.486], ["Al", 4.755, 8.313, 20.704], ["Al", 4.753, 5.109, 20.798], ["Cu", 3.556, 2.864, 21.05], ["Cu", 1.157, 2.864, 21.048], ["Al", 4.761, 0.623, 21.308], ["Al", 2.357, 6.928, 21.394], ["Al", 2.359, 4.508, 22.597], ["Al", 2.357, 1.307, 22.681], ["Cu", 3.558, 8.557, 22.949], ["Cu", 5.96, 8.561, 22.947], ["Al", 4.761, 6.32, 23.215], ["Al", 4.759, 3.124, 23.287]], "upper_crystal": {"fills_the_heights_above_A": 23.893, "vectors_A": [[-4.7997, 0.0, 0.0], [2.3999, -9.4891, 0.0], [2.3999, -3.7956, 1.8978]], "atoms_A": [["Cu", 1.16, 0.965, 17.251], ["Cu", -1.239, 0.965, 17.251], ["Al", 2.36, 4.416, 19.409], ["Al", -0.039, -0.589, 18.889], ["Al", 2.36, 1.224, 19.493], ["Al", -0.039, 2.602, 18.804]]}}, "notes_on_the_results": {"doubts": ["Its disturbed atoms lie in separate layers, or spread over more than 9 Å, so it may include a fault beside the named boundary, and its values are those of the whole."]}, "run_times": ["r²SCAN relaxation between two leads, in our DFT code (114 atoms): 16 s on one H200.", "r²SCAN relaxation of a bicrystal and its third vector, in our DFT code, 4 runs (84 to 169 atoms): 30 to 147 s each on 32 vCPUs (AMD EPYC 9755).", "r²SCAN relaxation between two leads, in our DFT code, 2 runs (115 to 229 atoms): 156 to 364 s each on 32 vCPUs (AMD EPYC 9755, Intel Xeon 6975P-C).", "r²SCAN transmission in our DFT code (325 atoms): 414 s on one H100.", "PBEsol transmission in our DFT code (325 atoms): 606 s on one H100.", "LAK transmission in our DFT code, 2 runs (162 to 325 atoms): 117 to 550 s each on one H100.", "r²SCAN transmission in our DFT code, 2 runs (162 to 163 atoms): 906 to 5,806 s each on 32 vCPUs (AMD EPYC, Intel Xeon).", "PBEsol transmission in our DFT code, 2 runs (162 to 163 atoms): 1,901 to 2,623 s each on 32 vCPUs (AMD EPYC, Intel Xeon Platinum 8259CL).", "LAK transmission in our DFT code (163 atoms): 2,994 s on 32 vCPUs (AMD EPYC)."]}